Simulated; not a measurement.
{"formula": "Sr3Ag4Au2", "space_group": "C2/m", "property": "plasma frequency and Fermi velocity", "method": {"name": "r²SCAN", "program": "The DFT code and BoltzTraP2 26.3.1", "known_error": "In our tests on 28 metals, its plasma frequencies missed the measured ones by 13% in the median and were mostly too high, most of all in the magnets Fe and FeSn, at 1.7 and 2.6 times the measured."}, "notes": ["BoltzTraP2 interpolated the bands from 1876 irreducible k-points. The sums over the Fermi surface are at 300 K, without spin–orbit coupling. The plasma frequency is Drude's, unscreened. All electrons are taken to have one mean free path λ, which isn't calculated. Correlations that make electrons heavier are left out."], "structure": {"cell": {"a": 11.5, "b": 4.743, "c": 9.162, "beta": 110.3}, "sites": [["Sr", "2a", 0, 0, 0], ["Sr", "4i", 0.3277, 0, 0.3409], ["Ag", "4i", 0.0446, 0, 0.3804], ["Ag", "4i", 0.2748, 0, 0.9417], ["Au", "4i", 0.3939, 0, 0.7269]], "relaxed_in": "r²SCAN", "starting_structure": "a calculated one from the Alexandria database"}, "values": {"plasma_frequency_eV": 4.68, "rms_fermi_velocity_1e5_m_per_s": 8.13, "resistivity_times_mean_free_path_1e-16_ohm_m2": 18.8, "lowest_plasma_frequency_eV": 3.69, "highest_plasma_frequency_eV": 5.15, "resistivity_times_mean_free_path_along_best_axis_1e-16_ohm_m2": 15.8, "resistivity_times_mean_free_path_along_worst_axis_1e-16_ohm_m2": 28.2}, "ground_state": {"method": "r²SCAN", "program": "dft", "energy_above_hull_meV_per_atom": 14, "magnetic_order": "none"}, "notes_on_the_results": {"notes": ["The plasma frequency is 5.15 eV along b, 5.07 at 6° from [10−1] and 3.69 at 8° from [101], with a root mean square of 4.68. On their own k-mesh, these sums have 0.33 states per eV and atom at the Fermi level.", "The resistivity times λ is 15.8 × 10⁻¹⁶ Ω m² along b, 16.5 at 5° from [10−1] and 28.2 at 8° from [101], with a harmonic mean of 18.8."]}, "run_times": {"this_property": ["r²SCAN single point with band energies, 8 runs (9 atoms, 240 k-points): from 15 s (bands at 104 k-points) to 40 s (bands at 938 k-points) on 16 vCPUs (AMD EPYC), summing to 3.8 min.", "BoltzTraP2, band interpolation and Boltzmann transport, 4 runs (9 atoms, 5 bands): from 5 s (104 irreducible k-points) to 21 s (1,876 irreducible k-points) on 4 vCPUs (AMD EPYC), summing to 39 s.", "Together these used 63 vCPU-minutes."]}}